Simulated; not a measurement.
{"series": "Metals through monolayer h-BN with a single B vacancy whose 3 rim atoms are replaced by O", "what_changes": "the metal", "about": "These values are gathered from the members' own records, and the series may have further members that aren't given here. A pair of members is compared in the methods that have both. The methods disagree on it if two put it in opposite orders, each by more than any stated margin, and it's otherwise too close to tell if one is within that margin. Signs are counted likewise. A percentage is null where the mean size is within the margin. Agreement between methods doesn't show that they're right.", "quantities": [{"quantity": "the barrier for one neutral atom to pass through, from where it lands on the upper face (0 where it falls into the opening; a low one can hide a deep trap, as it leaves out the energy to get away), in eV"}, {"quantity": "the atom's binding energy in the deepest minimum that was found at the opening with the sheet's atoms in their places, from the free atom (positive where it binds), in eV", "methods_and_checks": ["Plane-wave PAW DFT in our DFT code, on a neutral, free-standing sheet. r²SCAN+rVV10 (in TaS₂ and NbS₂, rev-vdW-DF2) relaxed the minima and paths, which the learned potential PET-MAD-S 1.6 proposed, and the other functionals are single points at its structures. The barriers are unchecked, as we found no measured one for a metal's passage through a known opening. Against related measurements, mostly on supported sheets or bulk crystals, r²SCAN+rVV10 missed two of our marks. Taking a top under the free atom's energy plus 0.3 eV as passable, it gave 4 of 5 reported outcomes (3 of them inferred with DFT's help), but not the only one that was blocked, Au at bilayer silica. For K on graphene it gave a binding 46% (0.46 eV) stronger, and a height just over 7% lower, than those on graphite, against marks of 25% and 7%. It met our marks on 6 bond lengths in graphene's holes (1.2% off on average; 4 are EXAFS fits of N-doped carbon powders) and on adatoms' sites and magnetism (5 of 6 right, but not Co's site). The search can miss a lower path or minimum. A second one, with other random starts and twice the effort, moved 5 of 58 random cases' barriers by over 0.1 eV: one down by 0.4 eV (53%), and four up by 8 to 14%. Another learned potential led DFT to a barrier over 0.1 eV lower in 2 of 27 (by 4 to 5%), and to such a deeper minimum in 1 of 28 (by 7% of its binding). Cells about twice as large moved 10 barriers by 0.05 eV on average (1.5% of their mean, but 45% of the smallest), and their binding energies by up to 7%, though the cases that depend most on the k-mesh weren't among them. In 4 cases VASP, on the same structures, differed by up to 0.02 eV in the barrier (at most 8%) and up to 0.13 eV in the binding energy (29% of that one)."], "agreement": {"margin": 0.1, "all methods": {"on_each_pair's_order": {"agree": 500, "disagree": 54, "too_close_to_tell": 226}}, "HSE06+rVV10 against r²SCAN+rVV10": {"on_each_pair's_order": {"agree": 586, "disagree": 18, "too_close_to_tell": 176}, "mean_difference": -0.153, "mean_absolute_difference_as_percent_of_the_mean_size": 19.3}, "rev-vdW-DF2 against r²SCAN+rVV10": {"on_each_pair's_order": {"agree": 619, "disagree": 11, "too_close_to_tell": 150}, "mean_difference": 0.00075, "mean_absolute_difference_as_percent_of_the_mean_size": 17.2}, "RPBE against r²SCAN+rVV10": {"on_each_pair's_order": {"agree": 527, "disagree": 34, "too_close_to_tell": 219}, "mean_difference": -0.548, "mean_absolute_difference_as_percent_of_the_mean_size": 68.0}}}]}